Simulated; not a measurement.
{"formula": "C16H18N4Na2O12V2", "space_group": "P-1", "property": "refractive index and optical absorption", "method": {"name": "r²SCAN+rVV10 by independent particles, moved to HSE06's gap, without excitons, local fields, phonons or spin–orbit coupling", "program": "dft", "known_error": "In our tests on 54 crystals with direct gaps over 1.2 eV, it missed the refractive index measured below the gap by 3% on average, while Abbe numbers were about a quarter too high, and absorption near the edge was often only half the measured."}, "notes": ["Local fields would lower the index and the absorption most for light polarised perpendicular to its chains.", "The onsets share the error of HSE06's gap. In our tests on 25 oxides of early transition metals to which it gave 2 to 4 eV, HSE06 missed the measured gap, mostly an edge of absorption, by 0.4 eV on average, and was usually too wide.", "Coordinates of k are in the reciprocal axes of the conventional cell.", "The remaining notes are on the crystal's structure and ground state.", "The gap in r²SCAN+rVV10 is typically 20 to 30% too narrow, by our tests."], "structure": {"cell": {"a": 7.81, "b": 8.335, "c": 8.951, "alpha": 84.66, "beta": 69.42, "gamma": 79.64}, "sites": [["Na", "2i", 0.0517, 0.4075, 0.1563], ["V", "2i", 0.263, 0.7706, 0.2258], ["C", "2i", 0.0491, 0.5702, 0.4657], ["C", "2i", 0.1808, 0.8962, 0.566], ["C", "2i", 0.2679, 0.035, 0.5044], ["C", "2i", 0.2833, 0.1412, 0.6109], ["C", "2i", 0.3365, 0.0703, 0.3377], ["C", "2i", 0.3631, 0.2793, 0.5545], ["C", "2i", 0.4192, 0.2104, 0.2818], ["C", "2i", 0.4312, 0.3127, 0.3898], ["O", "2i", 0.112, 0.5933, 0.312], ["O", "2i", 0.1064, 0.1666, 0.0348], ["O", "2i", 0.175, 0.818, 0.0807], ["O", "2i", 0.2098, 0.5428, 0.9213], ["O", "2i", 0.3199, 0.9763, 0.2354], ["O", "2i", 0.4627, 0.656, 0.1595], ["N", "2i", 0.0669, 0.6659, 0.5644], ["N", "2i", 0.1616, 0.7882, 0.4785], ["H", "2i", 0.0139, 0.1578, -0.0133], ["H", "2i", 0.1231, 0.878, 0.6953], ["H", "2i", 0.163, 0.0557, 0.0496], ["H", "2i", 0.2264, 0.6431, 0.9595], ["H", "2i", 0.2317, 0.113, 0.7382], ["H", "2i", 0.3307, 0.472, 0.8918], ["H", "2i", 0.3739, 0.3601, 0.6376], ["H", "2i", 0.4715, 0.2358, 0.154], ["H", "2i", 0.4936, 0.4214, 0.345]], "relaxed_in": "r²SCAN+rVV10", "starting_structure": "a measured one from the Crystallography Open Database"}, "values": {"refractive_index_at_long_wavelengths": 1.97, "electronic_permittivity": 3.88, "refractive_index_at_589_nm": 2.22, "refractive_index_at_589_nm_by_polarisation": {"at 32° from a": 1.75, "nearly perpendicular to the ab plane": 1.97, "at 22° from b": 2.81}, "birefringence_at_long_wavelengths": 0.611, "birefringence_at_589_nm": 1.059, "abbe_number": null, "onset_of_direct_absorption_at_1_per_μm_eV": 2.42, "onset_above_band_gap_eV": 0.0, "onset_of_direct_absorption_at_10_per_μm_eV": 2.44, "direct_absorption_at_589_nm_per_μm": 0, "efficiency_of_an_ideal_solar_cell_0.5_μm_thick_by_direct_absorption_percent": 14.0}, "ground_state": {"method": "r²SCAN+rVV10", "program": "dft", "energy_above_hull_meV_per_atom": 192, "magnetic_order": "none"}, "notes_on_the_results": {"notes": ["Every transition is moved up by 0.68 eV, which makes the least direct gap 2.42 eV, as in HSE06. That is also its band gap.", "The transition across r²SCAN+rVV10's least direct gap, at the zone-boundary point k = (0, 0.5, 0.5), is allowed: its Kane energy 2|p|²/m is 1.59 eV, as a mean over polarisations.", "Some polarisation reaches 1 per μm at 2.42 eV, and at 2.85 eV all of them do, a spread of 0.42 eV. The first polarisation lies at 17° from b and the last at 8° from c, 87° apart.", "Up to 9 eV, the mean ε₂, smoothed, has 6 peaks, of which the lowest in energy and the most prominent are 2.6 at 2.6 eV, 3.2 at 3.4 eV, 2.8 at 4.0 eV and 3.7 at 5.8 eV.", "The mean index rises by 0.1333 from 656 to 486 nm, for an Abbe number of 9.2, which doesn't count, since the crystal absorbs at or near those wavelengths.", "Sunlight (AM1.5G) offers 7.2 mA/cm² above the band gap of 2.42 eV, of which a film 500 nm thick on a mirror, with no reflection at its front, absorbs 7.2. With only the radiative loss of a perfect absorber with that gap, a film's efficiency would be 14.0%."]}, "run_times": {"this_property": ["HSE06 single point with band energies (54 atoms, 3×3×3 k-mesh, bands at 7 k-points): 59 s on 32 vCPUs (AMD EPYC).", "r²SCAN+rVV10 single point with independent-particle optics, 2 runs (54 atoms, 36 k-points): 37 s (1 k-point for the optics, 80 empty bands) and 16 min (140 empty bands) on 16 vCPUs (AMD EPYC).", "Together these used 5.1 vCPU-hours."]}}